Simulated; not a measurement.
{"material": "amorphous SiO₂/largely crystalline HfO₂ with an oxide layer of 75% Li and 25% Sc", "family": "dipole layers between amorphous silica and largely crystalline hafnia", "design": {"dopant": "Li", "codopant": "Sc", "share": 25}, "added_cations_1e14_per_cm2": {"Li": 5.44, "Sc": 1.81}, "method": "Learned potentials made this structure. NEP89 quenched the two films, and PET-MAD relaxed them, and then, with every mass set to 25 u, melted the middle of the stack at 5000 K, held it at 3200 K for 4.5 ps, cooled it to 1400 K in 9 ps and then to 100 K, and relaxed it. r²SCAN at 500 eV (PAW, Γ point, dipole correction) then relaxed it for up to 12 steps, towards 0.12 eV/Å. Atoms tagged 0 stayed where the potentials put them, and those tagged 2 moved as one body. The undoped stacks' and crystalline oxides' values were calculated beforehand in the DFT code, with the same PAW files. A threshold shift is the vacuum step of a blank, which is the same stack with a layer of HfO₂, less this stack's.", "check_against_measurements": "This method missed its check: for six elements, differences between mean shifts were 0.32 V off, where 0.25 was allowed and predicting no change gives 0.44. That supports a large change's direction, and not its size. The other quantities are unchecked. No measured shift was compared for Li. Measured with Sc alone, in other stacks: −0.05 V for a whole film of its oxide, with fixed charge taken out (Adachi et al., ECS Transactions 11(4), 157, 2007).", "limits": "There is no silicon channel, gate metal or fixed charge, and the layer was put at the interface by hand. The potentials have no explicit long-range electrostatics. PET-MAD's energies favour large dipoles more than r²SCAN's do, so it probably exaggerates differences between layers. The slab's free faces can set its gap. The melt's height is fixed by an assumed volume for each oxide, which the added thickness mostly repeats.", "note": "This is one small glass. Its step scatters from glass to glass by 0.6 to 1.2 V, depending on the layer, so only the mean of many is a prediction. A state's shares are as the DFT code divides it among the atoms, and another division would give other shares.", "zero_of_the_shifts": "The blank only adds HfO₂ to HfO₂, which should shift nothing, yet its vacuum step lies 0.26 ± 0.05 V from that of the stack with no layer, for an unknown cause. So the zero of these shifts is unsure by about that much, and those from the blank were mostly more negative than the measured ones.", "threshold_shift_of_all_cells_V": {"mean": -0.676, "standard_error": 0.066, "cells": 127, "mean_from_the_stack_with_no_layer": -0.414}, "r2SCAN": {"vacuum_step_hafnia_less_silica_eV": -0.249, "slab_gap_eV": 4.071, "highest_filled_state_shares": {"Si": 0.01, "O": 0.93, "Hf": 0.04, "Li": 0.02, "Sc": 0.0}, "lowest_empty_state_shares": {"Si": 0.0, "O": 0.39, "Hf": 0.59, "Li": 0.0, "Sc": 0.02}, "threshold_shift_V": -1.147, "largest_force_left_eV_per_angstrom": 0.048, "dopants": {"Li": {"effective_coordination_number": 2.78, "oxygen_bond_angstrom": 1.914, "share_of_its_oxygens_on_Si": 0.64, "share_of_its_oxygens_on_Hf": 0.43}, "Sc": {"effective_coordination_number": 4.73, "oxygen_bond_angstrom": 2.049, "share_of_its_oxygens_on_Si": 0.1, "share_of_its_oxygens_on_Hf": 0.9}}, "Si_O_Si_bridges": 43, "oxygens_on_one_Si": 10, "O_O_bonds": 0}, "structure_from_the_learned_potentials": {"cell_angstrom": [10.5, 10.5, 28.0], "elements": "Si O O Si O O O O O O O O O O Si O O O O Si O Si O Si O O O Si O O Si O Si Si O O O O O Si O O Si Si Si Si Si O O O O O O Si Si O O O Si Si Si Si O O O O O O Si Si O O O O Hf O O Hf Hf O O Hf O O O O O Hf Hf O O Hf Hf O O Hf O O O O O Hf O O O Hf Hf Hf O O Hf O O O Hf O O O O O O O O Hf O Hf Hf Hf Hf O O O O O O O O Hf Hf Hf Hf O O O Li Li Sc O O Li Li Sc Li Li O O O O", "tags": "10011111001101001000000010101101100110010001010000011001001111001111100122122122222111111222112121112121222112121222112211221121211122121222111111111111111111", "positions_angstrom": [[6.134, 5.51, 9.954], [6.033, 1.217, 6.493], [3.886, 8.082, 8.809], [3.565, 5.042, 11.525], [2.231, 1.578, 13.025], [0.497, 6.284, 12.073], [10.222, 0.236, 10.122], [6.638, 3.962, 10.249], [4.447, 2.524, 8.22], [1.002, 2.716, 5.456], [3.856, 3.478, 11.83], [7.603, 1.992, 11.369], [8.086, 0.843, 8.179], [1.499, 7.657, 9.957], [3.244, 1.565, 8.749], [6.092, 9.52, 8.025], [2.324, 5.165, 10.503], [9.304, 9.105, 8.228], [6.905, 5.936, 6.222], [1.547, 9.244, 6.06], [5.449, 5.414, 8.472], [9.769, 4.477, 8.689], [0.288, 3.91, 7.589], [2.596, 6.413, 6.183], [4.494, 9.528, 13.358], [10.462, 9.365, 5.781], [8.104, 9.752, 10.438], [6.982, 0.121, 7.195], [3.153, 5.844, 12.845], [4.88, 5.735, 10.952], [2.14, 1.703, 6.071], [8.594, 4.349, 12.113], [3.77, 5.718, 14.324], [4.805, 9.402, 8.996], [7.857, 9.764, 6.127], [9.085, 3.348, 9.594], [3.638, 4.195, 14.832], [8.753, 5.523, 7.999], [1.642, 5.239, 5.585], [3.185, 1.968, 11.822], [5.622, 3.816, 6.32], [9.032, 7.354, 6.164], [8.516, 5.862, 6.435], [7.799, 1.18, 12.804], [4.952, 2.414, 6.669], [9.442, 9.979, 11.406], [9.152, 8.893, 6.592], [4.192, 6.049, 6.164], [2.104, 0.169, 5.519], [2.278, 7.878, 5.478], [9.487, 4.816, 5.574], [2.698, 1.832, 10.248], [9.885, 8.513, 11.83], [5.515, 5.344, 6.836], [2.284, 7.912, 8.56], [5.196, 9.474, 10.596], [2.138, 6.531, 7.738], [2.01, 1.713, 7.707], [8.927, 10.376, 9.173], [1.087, 6.192, 10.586], [10.351, 7.457, 12.986], [8.087, 3.494, 10.905], [3.814, 0.082, 8.587], [1.738, 9.137, 7.664], [10.422, 5.602, 9.661], [9.289, 0.444, 12.681], [7.301, 6.504, 10.315], [6.742, 10.452, 12.668], [5.244, 10.157, 12.098], [0.465, 4.179, 5.998], [3.65, 2.209, 5.722], [2.922, 6.63, 15.365], [7.365, 10.181, 22.477], [2.117, 3.17, 22.495], [7.471, 8.474, 18.38], [2.117, 10.174, 22.483], [4.56, 6.666, 22.544], [1.774, 8.216, 15.727], [5.989, 3.17, 21.003], [9.804, 3.173, 22.541], [7.364, 3.177, 22.471], [0.744, 10.175, 21.011], [9.806, 6.677, 22.535], [5.219, 1.173, 16.178], [8.947, 9.793, 18.486], [5.974, 9.936, 18.876], [5.74, 7.179, 18.665], [5.507, 1.358, 18.137], [5.657, 6.762, 16.299], [2.117, 6.677, 22.493], [4.56, 3.164, 22.539], [0.746, 3.176, 21.02], [3.985, 8.668, 18.532], [7.518, 1.376, 17.458], [10.13, 4.924, 20.725], [1.166, 1.556, 14.887], [2.153, 8.422, 20.531], [3.625, 0.078, 18.359], [4.58, 8.564, 16.569], [7.357, 5.506, 16.299], [7.401, 8.424, 20.526], [8.883, 6.813, 15.882], [10.128, 8.426, 20.719], [0.583, 6.606, 18.984], [2.156, 4.927, 20.538], [8.659, 8.425, 22.108], [3.409, 1.417, 22.116], [9.281, 1.365, 18.252], [0.86, 10.379, 18.95], [7.403, 4.932, 20.522], [2.024, 1.413, 18.206], [4.56, 10.167, 22.541], [8.85, 3.691, 18.216], [9.806, 10.175, 22.534], [8.656, 1.425, 22.105], [7.4, 1.425, 20.519], [3.759, 2.57, 18.351], [8.475, 6.695, 18.331], [10.128, 1.428, 20.721], [4.873, 1.418, 20.72], [2.336, 10.077, 15.367], [0.263, 3.13, 14.508], [4.878, 4.921, 20.728], [3.409, 8.416, 22.117], [6.194, 3.191, 18.9], [3.555, 3.879, 16.828], [8.656, 4.924, 22.108], [0.153, 4.846, 18.168], [5.991, 10.17, 21.009], [0.7, 2.897, 18.88], [2.442, 2.144, 16.255], [9.063, 6.907, 13.83], [2.153, 1.429, 20.531], [4.877, 8.418, 20.726], [2.213, 8.25, 17.749], [7.366, 6.676, 22.487], [7.757, 2.082, 14.076], [0.747, 6.675, 21.016], [5.995, 6.671, 21.014], [3.412, 4.918, 22.121], [7.234, 4.817, 18.268], [7.265, 8.116, 16.364], [4.617, 1.157, 11.809], [5.286, 6.294, 14.427], [5.646, 2.596, 11.072], [9.071, 3.519, 13.798], [0.222, 8.505, 18.426], [0.921, 8.103, 13.939], [5.104, 5.084, 17.276], [1.023, 4.596, 15.344], [8.713, 7.19, 9.455], [4.322, 10.15, 15.245], [7.031, 1.671, 15.667], [7.96, 6.091, 12.191], [10.353, 8.161, 16.467], [10.12, 5.373, 16.317], [0.088, 1.197, 16.776], [1.908, 4.725, 17.244]]}, "structure_after_r2SCAN": {"cell_angstrom": [10.5, 10.5, 28.0], "elements": "Si O O Si O O O O O O O O O O Si O O O O Si O Si O Si O O O Si O O Si O Si Si O O O O O Si O O Si Si Si Si Si O O O O O O Si Si O O O Si Si Si Si O O O O O O Si Si O O O O Hf O O Hf Hf O O Hf O O O O O Hf Hf O O Hf Hf O O Hf O O O O O Hf O O O Hf Hf Hf O O Hf O O O Hf O O O O O O O O Hf O Hf Hf Hf Hf O O O O O O O O Hf Hf Hf Hf O O O Li Li Sc O O Li Li Sc Li Li O O O O", "tags": "10011111001101001000000010101101100110010001010000011001001111001111100122122122222111111222112121112121222112121222112211221121211122121222111111111111111111", "positions_angstrom": [[6.172, 5.55, 9.932], [6.033, 1.217, 6.493], [3.886, 8.082, 8.809], [3.607, 5.097, 11.467], [2.29, 1.633, 12.967], [0.558, 6.282, 12.051], [10.242, 0.276, 10.07], [6.673, 4.006, 10.249], [4.447, 2.524, 8.22], [1.002, 2.716, 5.456], [3.91, 3.533, 11.767], [7.659, 2.04, 11.367], [8.086, 0.843, 8.179], [1.497, 7.664, 9.947], [3.244, 1.565, 8.749], [6.092, 9.52, 8.025], [2.371, 5.183, 10.432], [9.304, 9.105, 8.228], [6.905, 5.936, 6.222], [1.547, 9.244, 6.06], [5.449, 5.414, 8.472], [9.769, 4.477, 8.689], [0.288, 3.91, 7.589], [2.596, 6.413, 6.183], [4.516, 9.615, 13.328], [10.462, 9.365, 5.781], [8.127, 9.788, 10.441], [6.982, 0.121, 7.195], [3.195, 5.947, 12.754], [4.928, 5.795, 10.926], [2.14, 1.703, 6.071], [8.62, 4.439, 12.079], [3.903, 5.885, 14.2], [4.805, 9.402, 8.996], [7.857, 9.764, 6.127], [9.104, 3.343, 9.588], [3.863, 4.351, 14.689], [8.753, 5.523, 7.999], [1.642, 5.239, 5.585], [3.238, 2.023, 11.772], [5.622, 3.816, 6.32], [9.032, 7.354, 6.164], [8.516, 5.862, 6.435], [7.882, 1.216, 12.784], [4.952, 2.414, 6.669], [9.502, 10.0, 11.361], [9.152, 8.893, 6.592], [4.192, 6.049, 6.164], [2.104, 0.169, 5.519], [2.278, 7.878, 5.478], [9.487, 4.816, 5.574], [2.691, 1.858, 10.231], [9.973, 8.522, 11.691], [5.515, 5.344, 6.836], [2.284, 7.912, 8.56], [5.227, 9.498, 10.584], [2.138, 6.531, 7.738], [2.01, 1.713, 7.707], [8.936, 10.387, 9.16], [1.119, 6.185, 10.558], [10.442, 7.52, 12.895], [8.12, 3.543, 10.9], [3.814, 0.082, 8.587], [1.738, 9.137, 7.664], [10.437, 5.602, 9.649], [9.346, 0.435, 12.65], [7.334, 6.558, 10.263], [6.775, 10.531, 12.671], [5.284, 10.217, 12.07], [0.465, 4.179, 5.998], [3.65, 2.209, 5.722], [3.022, 6.769, 15.23], [7.569, 10.38, 22.314], [2.321, 3.369, 22.332], [7.629, 8.694, 18.215], [2.321, 10.374, 22.32], [4.764, 6.866, 22.381], [1.903, 8.384, 15.582], [6.193, 3.369, 20.84], [10.008, 3.373, 22.378], [7.568, 3.376, 22.308], [0.948, 10.374, 20.848], [10.01, 6.876, 22.372], [5.367, 1.397, 16.065], [9.119, 9.985, 18.349], [6.148, 10.13, 18.722], [5.897, 7.393, 18.491], [5.68, 1.556, 18.018], [5.819, 6.958, 16.144], [2.321, 6.876, 22.33], [4.764, 3.364, 22.376], [0.95, 3.375, 20.857], [4.132, 8.844, 18.394], [7.684, 1.563, 17.356], [10.333, 5.124, 20.562], [1.252, 1.725, 14.832], [2.357, 8.622, 20.368], [3.802, 0.254, 18.186], [4.711, 8.746, 16.415], [7.516, 5.693, 16.143], [7.605, 8.623, 20.363], [9.041, 7.005, 15.787], [10.332, 8.625, 20.556], [0.757, 6.8, 18.82], [2.36, 5.126, 20.375], [8.863, 8.624, 21.945], [3.613, 1.616, 21.953], [9.446, 1.566, 18.149], [1.038, 10.579, 18.79], [7.607, 5.132, 20.359], [2.214, 1.603, 18.075], [4.764, 10.366, 22.378], [9.035, 3.894, 18.06], [10.01, 10.374, 22.371], [8.86, 1.624, 21.942], [7.604, 1.625, 20.356], [3.938, 2.764, 18.221], [8.632, 6.91, 18.15], [10.332, 1.627, 20.558], [5.077, 1.617, 20.557], [2.421, 10.258, 15.276], [0.43, 3.334, 14.383], [5.082, 5.12, 20.566], [3.613, 8.616, 21.954], [6.374, 3.397, 18.743], [3.746, 4.042, 16.679], [8.86, 5.124, 21.945], [0.356, 5.033, 18.016], [6.194, 10.37, 20.846], [0.879, 3.084, 18.729], [2.606, 2.308, 16.125], [9.134, 7.033, 13.73], [2.357, 1.629, 20.368], [5.08, 8.618, 20.563], [2.369, 8.432, 17.594], [7.57, 6.875, 22.324], [7.918, 2.161, 14.024], [0.951, 6.875, 20.854], [6.199, 6.87, 20.851], [3.616, 5.117, 21.958], [7.414, 5.005, 18.109], [7.417, 8.317, 16.204], [4.675, 1.219, 11.746], [5.402, 6.509, 14.265], [5.704, 2.712, 11.216], [9.191, 3.645, 13.754], [0.387, 8.702, 18.28], [1.021, 8.217, 13.799], [5.262, 5.287, 17.113], [1.195, 4.81, 15.188], [8.811, 7.196, 9.487], [4.405, 10.371, 15.183], [7.18, 1.805, 15.601], [7.934, 6.174, 12.211], [10.499, 8.375, 16.325], [10.306, 5.58, 16.182], [0.193, 1.392, 16.636], [2.1, 4.888, 17.089]]}, "run_times": ["melt and quench of 2 cells with the learned potential PET-MAD, 64 runs (158 atoms): 2,094 to 6,253 s each on 4 vCPUs (AMD EPYC, Intel Xeon).", "r²SCAN relaxation, 127 runs (158 atoms): 86 to 1,004 s each on 16 vCPUs (AMD EPYC, Intel Xeon).", "HSE06 single point, 4 runs (158 atoms): 359 to 595 s each on 16 vCPUs (AMD EPYC, Intel Xeon)."]}